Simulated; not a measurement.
{"formula": "Au2O(SeO3)2", "space_group": "Pba2", "property": "band gap under pressure", "method": {"name": "r²SCAN+rVV10, from cells of slightly less and more volume with the shape and atoms relaxed, at 0 K", "program": "dft", "known_error": "In our tests of r²SCAN on nine mostly stiff crystals without moments, the gap's dE/d ln V was on average 1.0 eV from the measured one and its dE/dP 7 meV per GPa, though a soft crystal's error per GPa can be many times that."}, "notes": ["Its molecules, chains or layers are only weakly bound to one another, so the modulus, and any slope per GPa, is rough.", "The slopes leave out spin–orbit coupling, which can change them.", "The remaining notes are on the crystal's structure and ground state.", "In our tests on compounds of Rh, Ir, Pd, Pt or Au with oxygen or a halogen, the gap in r²SCAN+rVV10 was typically 30 to 50% narrower than HSE06's, which may itself be too wide."], "caution": "Some of these results are doubtful; see the notes after them.", "values": {"gap_slope_with_pressure_meV_per_GPa": 15.9, "gap_slope_with_log_volume_eV": -0.58, "least_direct_gap_slope_with_log_volume_eV": -0.54, "hydrostatic_bulk_modulus_GPa": 36.7}, "structure": {"cell": {"a": 6.911, "b": 11.419, "c": 3.977}, "sites": [["Au", "4c", 0.1927, 0.0645, 0], ["Se", "4c", 0.1059, 0.3271, 0.2644], ["O", "2a", 0, 0, 0.6879], ["O", "4c", 0.0324, 0.2107, 0.0148], ["O", "4c", 0.1223, 0.6247, 0.3614], ["O", "4c", 0.1587, 0.4173, 0.9298]], "relaxed_in": "r²SCAN+rVV10", "starting_structure": "a calculated one from the Materials Project"}, "ground_state": {"method": "r²SCAN+rVV10", "program": "dft", "energy_above_hull_meV_per_atom": 5, "band_gap_eV": 1.69, "band_gap_with_spin_orbit_eV": 1.72, "magnetic_order": "none"}, "notes_on_the_results": {"notes": ["With 2% less and more volume (steps of 0.02 in ln V), and the shape and atoms relaxed, the pressure changes by +0.80 and −0.67 GPa, which is a bulk modulus of 36.7 GPa. Each 1% of volume changes a by 0.36%, b by −0.02% and c by 0.66%.", "The r²SCAN+rVV10 gap changes by +11 meV when squeezed and by −12 meV when stretched, so dE/d ln V is −0.58 eV and dE/dP is 15.9 meV per GPa.", "The least direct gap changes by +10 meV when squeezed and by −11 meV when stretched, so its dE/d ln V is −0.54 eV and its dE/dP is 14.6 meV per GPa.", "A slope of under 1 eV in the volume is within the method's error, so even its sign is unsure."]}, "run_times": {"this_property": ["r²SCAN+rVV10 relaxation in a fixed cell, 6 runs (22 atoms, 120 k-points): from 22 s (3 steps) to 58 s (5 steps) on 16 vCPUs (AMD EPYC), summing to 4.2 min.", "r²SCAN+rVV10 single point with band energies, 3 runs (22 atoms, 30 k-points, bands at 41 k-points): 13 to 14 s each on 16 vCPUs (AMD EPYC), summing to 40 s.", "Together these used 77 vCPU-minutes."]}}